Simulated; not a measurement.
{"material": "amorphous SiO₂/largely crystalline HfO₂ with an oxide layer of 75% Li and 25% Ga", "family": "dipole layers between amorphous silica and largely crystalline hafnia", "design": {"dopant": "Li", "codopant": "Ga", "share": 25}, "added_cations_1e14_per_cm2": {"Ga": 1.81, "Li": 5.44}, "method": "Learned potentials made this structure. NEP89 quenched the two films, and PET-MAD relaxed them, and then, with every mass set to 25 u, melted the middle of the stack at 5000 K, held it at 3200 K for 4.5 ps, cooled it to 1400 K in 9 ps and then to 100 K, and relaxed it. r²SCAN at 500 eV (PAW, Γ point, dipole correction) then relaxed it for up to 12 steps, towards 0.12 eV/Å. Atoms tagged 0 stayed where the potentials put them, and those tagged 2 moved as one body. The undoped stacks' and crystalline oxides' values were calculated beforehand in the DFT code, with the same PAW files. A threshold shift is the vacuum step of a blank, which is the same stack with a layer of HfO₂, less this stack's.", "check_against_measurements": "This method missed its check: for six elements, differences between mean shifts were 0.32 V off, where 0.25 was allowed and predicting no change gives 0.44. That supports a large change's direction, and not its size. The other quantities are unchecked. No measured shift was compared for Ga. No measured shift was compared for Li.", "limits": "There is no silicon channel, gate metal or fixed charge, and the layer was put at the interface by hand. The potentials have no explicit long-range electrostatics. PET-MAD's energies favour large dipoles more than r²SCAN's do, so it probably exaggerates differences between layers. The slab's free faces can set its gap. The melt's height is fixed by an assumed volume for each oxide, which the added thickness mostly repeats.", "note": "This is one small glass. Its step scatters from glass to glass by 0.6 to 1.2 V, depending on the layer, so only the mean of many is a prediction. A state's shares are as the DFT code divides it among the atoms, and another division would give other shares.", "zero_of_the_shifts": "The blank only adds HfO₂ to HfO₂, which should shift nothing, yet its vacuum step lies 0.26 ± 0.05 V from that of the stack with no layer, for an unknown cause. So the zero of these shifts is unsure by about that much, and those from the blank were mostly more negative than the measured ones.", "threshold_shift_of_all_cells_V": {"mean": -0.715, "standard_error": 0.075, "cells": 126, "mean_from_the_stack_with_no_layer": -0.449}, "r2SCAN": {"vacuum_step_hafnia_less_silica_eV": 0.64, "slab_gap_eV": 3.232, "highest_filled_state_shares": {"Si": 0.0, "O": 0.95, "Hf": 0.05, "Li": 0.0, "Ga": 0.0}, "lowest_empty_state_shares": {"Si": 0.26, "O": 0.69, "Hf": 0.0, "Li": 0.03, "Ga": 0.01}, "threshold_shift_V": -1.801, "largest_force_left_eV_per_angstrom": 0.107, "dopants": {"Ga": {"effective_coordination_number": 3.93, "oxygen_bond_angstrom": 1.858, "share_of_its_oxygens_on_Si": 0.62, "share_of_its_oxygens_on_Hf": 0.38}, "Li": {"effective_coordination_number": 3.27, "oxygen_bond_angstrom": 1.99, "share_of_its_oxygens_on_Si": 0.65, "share_of_its_oxygens_on_Hf": 0.4}}, "Si_O_Si_bridges": 43, "oxygens_on_one_Si": 10, "O_O_bonds": 0}, "structure_from_the_learned_potentials": {"cell_angstrom": [10.5, 10.5, 28.0], "elements": "Si Si O O Si O Si O Si Si O O O O O O Si O O Si O O Si O O O O O Si O O O O Si O O Si Si O O Si O Si Si O O Si Si O O O O O O Si O O O O O O O Si O O Si O Si Si O O Si O O O O O O Hf O Hf O O O Hf O O O O O O O Hf O O Hf O O O Hf O Hf Hf Hf Hf O Hf O Hf Hf O Hf O O O O O Hf O O Hf Hf O O Hf Hf O O O O O O O O O Hf Hf O O O Hf O Hf Hf Li O O Ga Li Ga Li O Li Li O O O Li", "tags": "01010000111000011101111001001111111001100001110001010110001110011110111022211112211121111122122211112122122121122121211221212111121112221121111211111111111111", "positions_angstrom": [[4.026, 0.804, 6.261], [8.016, 3.619, 12.345], [7.85, 9.579, 5.415], [7.798, 6.8, 9.843], [6.425, 9.243, 6.173], [7.815, 1.216, 8.629], [9.622, 6.257, 6.091], [5.628, 2.714, 8.909], [4.159, 8.054, 10.938], [2.6, 2.588, 10.888], [1.061, 5.837, 12.266], [0.784, 2.546, 5.57], [5.471, 4.987, 5.622], [0.204, 5.222, 5.39], [9.85, 6.064, 7.709], [5.193, 7.623, 9.692], [6.842, 2.0, 9.784], [1.726, 9.568, 9.17], [6.724, 6.075, 7.683], [6.294, 6.533, 9.211], [10.307, 4.78, 9.993], [3.687, 3.682, 10.379], [0.389, 4.594, 11.584], [9.876, 7.841, 5.744], [8.093, 5.905, 5.581], [4.328, 9.661, 11.126], [2.8, 4.302, 5.51], [1.184, 4.244, 7.583], [7.848, 6.541, 13.274], [6.18, 0.989, 10.846], [1.455, 6.591, 8.839], [2.119, 1.809, 9.565], [10.313, 0.109, 13.53], [4.736, 4.018, 9.203], [5.744, 5.134, 9.812], [3.598, 0.368, 7.795], [8.024, 10.09, 8.539], [1.347, 8.046, 9.648], [4.204, 7.165, 12.275], [4.524, 2.376, 6.105], [1.084, 0.961, 5.874], [5.212, 10.276, 5.789], [9.383, 9.387, 5.985], [8.731, 7.964, 10.582], [1.647, 1.338, 16.397], [2.998, 1.492, 11.961], [1.238, 4.073, 5.971], [2.177, 0.593, 8.584], [4.113, 4.438, 7.762], [7.728, 2.531, 13.442], [6.049, 7.687, 5.774], [2.569, 7.781, 10.67], [2.629, 0.649, 5.393], [8.182, 9.4, 10.013], [5.464, 0.004, 11.941], [6.734, 9.429, 7.775], [9.28, 9.691, 7.59], [1.032, 0.646, 7.461], [7.671, 3.135, 10.708], [1.362, 3.351, 11.487], [10.314, 7.961, 10.24], [10.432, 10.447, 5.292], [4.257, 4.004, 6.205], [1.313, 8.492, 13.143], [7.381, 5.149, 12.481], [1.002, 9.733, 14.102], [9.603, 4.026, 12.367], [0.467, 5.274, 8.603], [3.348, 1.357, 13.556], [8.494, 7.64, 12.161], [2.547, 0.054, 14.221], [6.55, 6.152, 6.088], [5.716, 9.787, 21.896], [8.182, 8.368, 20.553], [3.167, 9.91, 22.009], [9.394, 4.575, 16.347], [9.336, 1.431, 16.238], [0.424, 1.171, 19.98], [2.958, 2.986, 16.453], [0.19, 9.938, 22.052], [10.018, 1.364, 21.699], [9.86, 6.838, 17.338], [0.424, 8.215, 19.917], [4.343, 10.08, 18.045], [9.785, 4.701, 21.566], [4.93, 0.857, 13.279], [9.6, 2.946, 18.278], [9.694, 9.882, 17.81], [6.892, 4.674, 16.306], [7.707, 10.034, 14.68], [3.278, 6.568, 21.937], [8.206, 4.516, 20.382], [5.426, 1.416, 17.948], [0.782, 3.027, 21.846], [8.651, 6.394, 22.027], [6.938, 9.972, 20.326], [6.449, 9.432, 12.573], [4.25, 3.046, 18.184], [5.561, 5.066, 19.928], [2.963, 6.227, 16.423], [5.746, 1.312, 20.09], [5.502, 8.453, 17.657], [4.421, 8.25, 21.447], [2.111, 3.023, 20.32], [8.116, 3.048, 16.899], [2.934, 8.277, 20.033], [1.823, 9.974, 20.403], [7.224, 6.239, 18.381], [4.473, 1.064, 21.7], [0.254, 1.251, 17.808], [4.673, 6.65, 17.572], [9.843, 8.043, 21.604], [0.591, 6.453, 21.908], [5.677, 8.288, 19.758], [3.012, 4.815, 20.092], [0.419, 4.857, 19.923], [5.999, 1.754, 22.708], [5.552, 4.735, 17.886], [6.828, 1.449, 16.397], [8.869, 2.973, 22.408], [7.147, 6.342, 20.51], [8.099, 10.265, 16.604], [8.257, 0.884, 20.978], [1.546, 4.675, 16.191], [4.541, 4.951, 21.601], [8.108, 6.342, 16.495], [4.194, 4.614, 16.275], [1.678, 10.122, 18.297], [1.664, 6.373, 18.21], [3.697, 3.028, 21.771], [7.302, 8.254, 16.589], [6.52, 7.11, 14.024], [3.095, 2.702, 14.349], [5.77, 6.78, 21.884], [2.951, 1.159, 20.179], [1.905, 6.478, 20.339], [0.303, 4.714, 17.827], [6.884, 10.208, 18.292], [6.229, 4.306, 22.388], [6.795, 3.058, 18.389], [2.977, 10.187, 16.454], [8.904, 6.346, 14.464], [0.685, 8.359, 17.622], [7.058, 2.821, 21.468], [4.819, 6.247, 13.803], [1.614, 3.068, 18.26], [2.624, 8.203, 16.845], [6.229, 8.926, 14.393], [8.695, 9.688, 13.129], [2.344, 7.043, 12.906], [10.43, 5.179, 14.816], [0.805, 9.317, 15.689], [6.491, 1.45, 14.449], [9.308, 1.452, 14.234], [4.91, 9.104, 15.672], [3.016, 6.474, 14.498], [4.205, 1.347, 16.273], [8.316, 4.853, 9.892]]}, "structure_after_r2SCAN": {"cell_angstrom": [10.5, 10.5, 28.0], "elements": "Si Si O O Si O Si O Si Si O O O O O O Si O O Si O O Si O O O O O Si O O O O Si O O Si Si O O Si O Si Si O O Si Si O O O O O O Si O O O O O O O Si O O Si O Si Si O O Si O O O O O O Hf O Hf O O O Hf O O O O O O O Hf O O Hf O O O Hf O Hf Hf Hf Hf O Hf O Hf Hf O Hf O O O O O Hf O O Hf Hf O O Hf Hf O O O O O O O O O Hf Hf O O O Hf O Hf Hf Li O O Ga Li Ga Li O Li Li O O O Li", "tags": "01010000111000011101111001001111111001100001110001010110001110011110111022211112211121111122122211112122122121122121211221212111121112221121111211111111111111", "positions_angstrom": [[4.026, 0.804, 6.261], [8.133, 3.532, 12.288], [7.85, 9.579, 5.415], [7.794, 6.839, 9.818], [6.425, 9.243, 6.173], [7.815, 1.216, 8.629], [9.622, 6.257, 6.091], [5.628, 2.714, 8.909], [4.215, 8.03, 10.796], [2.702, 2.538, 10.871], [1.18, 5.703, 12.334], [0.784, 2.546, 5.57], [5.471, 4.987, 5.622], [0.204, 5.222, 5.39], [9.85, 6.064, 7.709], [5.17, 7.636, 9.488], [6.858, 1.992, 9.759], [1.76, 9.563, 9.137], [6.724, 6.075, 7.683], [6.304, 6.543, 9.176], [10.385, 4.784, 10.025], [3.723, 3.702, 10.378], [0.494, 4.494, 11.585], [9.876, 7.841, 5.744], [8.093, 5.905, 5.581], [4.415, 9.615, 11.033], [2.8, 4.302, 5.51], [1.184, 4.244, 7.583], [8.143, 6.471, 13.14], [6.238, 0.93, 10.771], [1.491, 6.581, 8.778], [2.166, 1.834, 9.525], [10.764, 0.101, 13.221], [4.764, 4.032, 9.201], [5.784, 5.144, 9.809], [3.598, 0.368, 7.795], [8.024, 10.09, 8.539], [1.396, 8.032, 9.587], [4.386, 7.034, 12.025], [4.524, 2.376, 6.105], [1.084, 0.961, 5.874], [5.212, 10.276, 5.789], [9.383, 9.387, 5.985], [8.789, 7.974, 10.496], [2.399, 1.203, 16.304], [3.175, 1.406, 11.865], [1.238, 4.073, 5.971], [2.177, 0.593, 8.584], [4.113, 4.438, 7.762], [7.767, 2.503, 13.399], [6.049, 7.687, 5.774], [2.608, 7.769, 10.615], [2.629, 0.649, 5.393], [8.223, 9.413, 9.995], [5.605, -0.115, 11.85], [6.734, 9.429, 7.775], [9.28, 9.691, 7.59], [1.032, 0.646, 7.461], [7.722, 3.092, 10.668], [1.462, 3.252, 11.507], [10.352, 7.966, 10.111], [10.432, 10.447, 5.292], [4.257, 4.004, 6.205], [1.547, 8.317, 13.174], [7.644, 5.134, 12.263], [1.267, 9.656, 14.016], [9.737, 3.83, 12.334], [0.467, 5.274, 8.603], [3.564, 1.228, 13.45], [8.739, 7.617, 12.07], [2.822, -0.091, 14.141], [6.55, 6.152, 6.088], [6.438, 9.757, 21.649], [8.904, 8.338, 20.307], [3.888, 9.88, 21.763], [10.048, 4.546, 16.083], [10.053, 1.395, 15.972], [1.157, 1.161, 19.739], [3.588, 2.945, 16.286], [0.911, 9.908, 21.806], [10.74, 1.334, 21.453], [10.453, 6.719, 17.271], [1.124, 8.163, 19.68], [5.083, 9.991, 17.884], [10.507, 4.671, 21.32], [5.124, 0.716, 13.186], [10.268, 2.924, 18.022], [10.322, 9.935, 17.786], [7.533, 4.636, 16.112], [8.255, 9.958, 14.354], [3.999, 6.538, 21.69], [8.928, 4.486, 20.136], [6.168, 1.35, 17.712], [1.503, 2.997, 21.599], [9.373, 6.364, 21.78], [7.659, 9.942, 20.08], [6.587, 9.271, 12.388], [4.934, 2.966, 17.953], [6.296, 5.007, 19.68], [3.541, 6.239, 16.211], [6.468, 1.282, 19.844], [6.344, 8.326, 17.48], [5.143, 8.22, 21.201], [2.833, 2.993, 20.074], [8.798, 2.986, 16.639], [3.656, 8.247, 19.787], [2.544, 9.944, 20.156], [7.742, 6.365, 18.097], [5.195, 1.034, 21.454], [0.92, 1.223, 17.612], [5.223, 6.679, 17.344], [10.565, 8.013, 21.358], [1.313, 6.423, 21.662], [6.399, 8.252, 19.543], [3.733, 4.785, 19.846], [1.145, 4.824, 19.68], [6.72, 1.724, 22.461], [6.162, 4.699, 17.644], [7.561, 1.342, 16.174], [9.59, 2.943, 22.162], [7.869, 6.312, 20.263], [8.895, 10.173, 16.276], [8.978, 0.854, 20.732], [2.192, 4.63, 16.009], [5.262, 4.921, 21.355], [8.766, 6.268, 16.285], [4.797, 4.596, 16.069], [2.37, 9.98, 18.072], [2.342, 6.394, 17.957], [4.419, 2.998, 21.524], [8.032, 8.196, 16.252], [6.838, 7.033, 13.886], [3.445, 2.606, 14.211], [6.491, 6.75, 21.637], [3.673, 1.129, 19.932], [2.626, 6.448, 20.092], [0.952, 4.703, 17.599], [7.629, 10.108, 18.015], [6.951, 4.276, 22.141], [7.463, 3.022, 18.116], [3.759, 10.095, 16.373], [9.292, 6.234, 14.218], [1.174, 8.363, 17.401], [7.78, 2.791, 21.222], [5.176, 6.19, 13.487], [2.287, 3.04, 18.031], [2.865, 8.242, 16.219], [6.745, 8.89, 14.214], [9.362, 9.398, 12.993], [2.584, 6.904, 12.822], [10.993, 5.146, 14.486], [0.571, 9.26, 15.487], [6.522, 1.508, 14.507], [9.508, 1.283, 13.89], [5.504, 9.008, 15.564], [3.464, 6.283, 14.261], [4.938, 1.309, 16.002], [8.184, 4.939, 10.178]]}, "run_times": ["melt and quench of 2 cells with the learned potential PET-MAD, 64 runs (158 atoms): 2,067 to 6,569 s each on 4 vCPUs (AMD EPYC, Intel Xeon).", "r²SCAN relaxation, 126 runs (158 atoms): 96 to 869 s each on 16 vCPUs (AMD EPYC, Intel Xeon).", "HSE06 single point, 4 runs (158 atoms): 362 to 880 s each on 16 vCPUs (AMD EPYC, Intel Xeon)."]}